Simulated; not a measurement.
{"formula": "Zr10Sn7", "space_group": "P-31m", "property": "relaxed structure and formation energy", "method": {"name": "r²SCAN", "program": "dft", "known_error": "On alloys and other crystals with few anions or none in our tests, it missed measured formation enthalpies by 0.05 eV per atom and volumes by 1.5% on average. Its competing phases and elements may have used any of our builds. Put on one zero, their energies agreed within 0.13 meV per atom in nine of ten, but about one magnetic run in fifty ended in another state."}, "notes": ["A learned potential took the relaxation's first steps, and DFT finished it. No distortion of lower symmetry was looked for, except any that an order of spins or orbitals brings, so the crystal may be unstable against one.", "The values with spin–orbit coupling rest on a further run, with no atom moved. All the others leave it out.", "The hull is built from a list of measured and predicted phases of these elements, in the same method. Most of those were relaxed by a learned potential and then loosely by DFT, which in a few left the potential's cell as it was.", "In our tests the cohesive energies of 22 transition metals missed by 0.4 eV per atom on average, and a compound carries its elements' errors in proportion.", "The states at the Fermi level are averaged over about 0.1 eV.", "A label such as Zr1 counts that element's sites, in the structure's order.", "The formation energy is relative to ω-Zr (lower in r²SCAN than its usual form) and grey Sn.", "Our list of phases has no other structure of this formula, so none was compared.", "The relaxed crystal is itself among the listed phases, one from the Materials Project.", "r²SCAN puts grey tin, the reference for Sn, about 0.1 eV per atom too far below white tin, the metal (against the real difference in Mehl et al., arXiv:2010.07168). So a metal's formation energy can be about 0.1 eV too high for each Sn atom, as our fit to measured intermetallics also finds, with a wide scatter. That changes its energy above the hull only where elemental Sn is a competing phase."], "structure": {"cell": {"a": 8.666, "c": 5.933}, "sites": [["Zr", "2c", "1/3", "2/3", 0], ["Zr", "2d", "1/3", "2/3", 0.5], ["Zr", "6k", 0.2682, 0, 0.2669], ["Sn", "1a", 0, 0, 0], ["Sn", "6k", 0.3871, 0, 0.7567]], "relaxed_in": "r²SCAN", "before_relaxation": {"source": "a calculated one from the Materials Project", "space_group": "P-31m", "cell": {"a": 8.721, "c": 5.921}, "sites": [["Zr", "2c", "1/3", "2/3", 0], ["Zr", "2d", "1/3", "2/3", 0.5], ["Zr", "6k", 0.2719, 0, 0.2649], ["Sn", "1a", 0, 0, 0], ["Sn", "6k", 0.3846, 0, 0.7553]]}}, "values": {"formation_energy_eV_per_atom": -0.637, "energy_above_hull_meV_per_atom": 4, "cohesive_energy_eV_per_atom": 5.33, "band_gap_eV": 0.0, "states_at_fermi_level_per_eV_per_atom": 0.55, "unenhanced_sommerfeld_coefficient_mJ_per_K2_per_mol_of_atoms": 1.29, "density_g_per_cm3": 7.5, "volume_Å3_per_atom": 22.7, "magnetic_order": "none", "formation_energy_with_spin_orbit_eV_per_atom": -0.64, "band_gap_with_spin_orbit_eV": 0.0, "states_at_fermi_level_with_spin_orbit_per_eV_per_atom": 0.55, "dimensions_of_bonding": 3, "is_polar": false, "nearest_neighbours_Å": {"Zr–Sn": 2.81, "Zr–Zr": 2.97}, "neighbours": {"Zr1": "8 Zr (2 at 2.97 and 6 at 3.58 Å) and 6 Sn at 3.05 Å", "Zr2": "8 Zr (2 at 2.97 and 6 at 3.49 Å) and 6 Sn at 3.09 Å", "Zr3": "6 Sn at 2.81 to 3.20 Å and 6 Zr (2 at 3.49, 2 at 3.58 and 2 at 3.61 Å)", "Sn1": "6 Zr at 2.81 Å [octahedron]", "Sn2": "9 Zr at 2.98 to 3.20 Å and 1 Sn at 3.49 Å"}, "lowest_mixture_of_other_formulas": [{"formula": "Zr5Sn4", "space_group": "P6_3/mcm", "share_of_atoms": 0.529, "formation_energy_eV_per_atom": -0.65, "structure_is_from": "the Materials Project"}, {"formula": "Zr5Sn3", "space_group": "P6_3/mcm", "share_of_atoms": 0.471, "formation_energy_eV_per_atom": -0.633, "structure_is_from": "the Materials Project"}], "energy_above_that_mixture_meV_per_atom": 4}, "notes_on_the_results": {"notes": ["No lower state came from starting with parallel or opposed spins. The first, coarse run had moments, which died in the relaxation."]}, "run_times": {"relaxation_and_ground_state": ["The learned potential PET-MAD, first guess at the structure, which DFT may not use (17 atoms): 11 s on 4 vCPUs (AMD EPYC).", "r²SCAN single point, 10 runs: from 16 s (17 atoms, 96 k-points, light settings) to 75 s (34 atoms, 48 k-points, spin-polarised, light settings) on 4 vCPUs, summing to 6.8 min.", "r²SCAN single point (17 atoms, 96 k-points, spin-polarised, light settings): 30 s on 16 vCPUs (Intel Xeon).", "r²SCAN relaxation (17 atoms, 175 k-points, spin-polarised, 4 steps): 87 s on 4 vCPUs (Intel Xeon 6975P-C).", "r²SCAN relaxation (17 atoms, 175 k-points, spin-polarised, 4 steps): 22 s on 16 vCPUs (AMD EPYC).", "r²SCAN single point with band energies (17 atoms, 175 k-points, bands at 90 k-points): 21 s on 16 vCPUs (AMD EPYC).", "r²SCAN single point with density of states (17 atoms, 80 k-points, 640-point k-mesh for the density of states): 23 s on 4 vCPUs (AMD EPYC 9R45).", "r²SCAN+SOC single point with density of states (17 atoms, 80 k-points, 640-point k-mesh for the density of states): 61 s on 16 vCPUs (Intel Xeon).", "Together these used 71 vCPU-minutes."]}}